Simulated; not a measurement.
{"formula": "MoO3", "space_group": "P6_3/m", "property": "band gap under pressure", "method": {"name": "r²SCAN, from cells of slightly less and more volume with the shape and atoms relaxed, at 0 K", "program": "dft", "known_error": "In our tests of r²SCAN on nine mostly stiff crystals without moments, the gap's dE/d ln V was on average 1.0 eV from the measured one and its dE/dP 7 meV per GPa, though a soft crystal's error per GPa can be many times that."}, "notes": ["The remaining notes are on the crystal's structure and ground state.", "In a wide-gap oxide of Ti, V, Nb, Ta, Mo or W, the gap in r²SCAN is typically 0 to 15% below the measured edge of absorption, by our tests."], "caution": "Some of these results are doubtful; see the notes after them.", "structure": {"cell": {"a": 10.745, "c": 3.692}, "sites": [["Mo", "6h", 0.1086, 0.461, 0.25], ["O", "6h", 0.0141, 0.2818, 0.25], ["O", "6h", 0.2153, 0.7155, 0.25], ["O", "6h", 0.5013, 0.422, 0.25]], "relaxed_in": "r²SCAN", "starting_structure": "a calculated one from the Open Quantum Materials Database"}, "values": {"gap_slope_with_pressure_meV_per_GPa": -33.7, "gap_slope_with_log_volume_eV": 1.07, "least_direct_gap_slope_with_log_volume_eV": 0.82, "hydrostatic_bulk_modulus_GPa": 31.8}, "ground_state": {"method": "r²SCAN", "program": "dft", "energy_above_hull_meV_per_atom": 45, "band_gap_eV": 3.19, "magnetic_order": "none"}, "notes_on_the_results": {"notes": ["With 2% less and more volume (steps of 0.02 in ln V), and the shape and atoms relaxed, the pressure changes by +0.68 and −0.60 GPa, which is a bulk modulus of 31.8 GPa. Each 1% of volume changes a by 0.50% and c by 0.00%.", "The r²SCAN gap changes by −21 meV when squeezed and by +22 meV when stretched, so dE/d ln V is 1.07 eV and dE/dP is −33.7 meV per GPa.", "The least direct gap changes by −17 meV when squeezed and by +16 meV when stretched, so its dE/d ln V is 0.82 eV and its dE/dP is −25.8 meV per GPa.", "A slope of under 1 eV in the volume is within the method's error, so even its sign is unsure.", "The remaining notes are on the crystal's structure and ground state.", "The crystal lies 45 meV per atom above another structure of this formula, one from the Materials Project in space group P2_1/c.", "Another structure of this formula, a measured one (COD 9014987) in space group Pnma, lies 17 meV per atom below the crystal."]}, "run_times": {"this_property": ["r²SCAN relaxation in a fixed cell, 5 runs (24 atoms, 160 k-points): from 12 s (2 steps) to 26 s (6 steps) on 16 vCPUs (AMD EPYC), summing to 88 s.", "r²SCAN single point with band energies, 3 runs (24 atoms, 54 k-points, bands at 36 k-points): 8 to 14 s each on 16 vCPUs (AMD EPYC), summing to 31 s.", "Together these used 32 vCPU-minutes."]}}